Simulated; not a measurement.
{"formula": "MgZnSe2", "space_group": "P-4m2", "property": "a dopant's or impurity's charge states, levels and formation energy", "of": {"defect": "Ge on Mg's site"}, "series": ["Guests on Mg's site in MgZnSe2 (P-4m2)", "Ge on Mg's site in different crystals"], "results": {"r²SCAN+rVV10": {"method": {"name": "r²SCAN+rVV10 supercell at one k-point, searched from several starting structures in PBEsol, corrected for its size, and set against HSE06's band edges, with the energies of the states that are stable or nearly so from a larger supercell of 96 atoms", "program": "VASP 6.6.1 for the supercells and the alignment of the band edges, and our DFT code for the host's permittivities, gap in HSE06 and competing phases, with our own scripts for the search, the relaxations and the size correction", "known_error": "As it's run here, against 16 measured levels of s and p elements on a site (12 in Si or Ge), this method was 0.09 eV off on average, or 7% of the gap (34% at worst), where guessing mid-gap is 31% off. That passed our mark. It gave no value for 2 more. The tests of the method as it's run here weren't blind: the calculation, and our rules for which values count, were refined after results on those cases had been seen, though nothing was fitted to them. Formation energies were checked only for 8 interstitial 3d metals in Si, and were 0.43 eV (16%) from measured ones on average, and mostly too low.", "formation_energies": "They are VASP's, all lowered by 0.02 eV, which is our DFT code's difference from it on single points at a charge of +1, each with its own elements. That is because VASP's PAW files here are lighter."}, "values": {"host_band_gap_in_HSE06_eV": 2.94, "stable_charges": [2, 1, 0], "further_charges_may_be_stable": true, "transition_levels": [{"charges": "+2/+1", "above_valence_band_eV": 1.25, "below_conduction_band_eV": 1.69}, {"charges": "+1/0", "above_valence_band_eV": 1.57, "below_conduction_band_eV": 1.37}], "formation_energy_with_fermi_level_at_valence_band_top_eV": {"+2": -1.72, "+1": -0.47, "0": 1.11}, "formation_energy_with_fermi_level_in_mid_gap_eV": 1.01, "growth_for_these_energies": {"favours_the_defect": "most", "chemical_potentials_from_elements_at_0_K_eV": {"Ge": 0.0, "Mg": -2.42}, "in_equilibrium_with": ["the phases into which the crystal would decompose, in its place", "elemental Ge", "solid Mg₂GeSe₄ from the Materials Project", "solid MgSe from the Materials Project"]}, "unpaired_electrons": {"+2": 0, "+1": 1, "0": 0}}, "bader_charges": {"method": "Bader's partition of r²SCAN+rVV10's density in our DFT code, on VASP's structures and spins, in units of e. They are usually much smaller than formal charges.", "by_the_cell's_charge": {"+2": {"guest": 1.05, "atom_that_it_replaces": 1.65, "nearest_neighbours": [{"element": "Se", "count": 4, "mean_charge": -0.84, "in_the_perfect_crystal": -1.25}]}, "+1": {"guest": 0.84, "atom_that_it_replaces": 1.65, "nearest_neighbours": [{"element": "Se", "count": 4, "mean_charge": -0.92, "in_the_perfect_crystal": -1.25}]}, "0": {"guest": 0.73, "atom_that_it_replaces": 1.65, "nearest_neighbours": [{"element": "Se", "count": 4, "mean_charge": -1.02, "in_the_perfect_crystal": -1.25}]}}}, "second_code": {"method": "Our DFT code repeated the stable states in r²SCAN+rVV10 as single points on VASP's structures and spins, with its own PAW files and its own energies of the elements. It then searched each for a lower electronic state, with the spin free and the atoms held. The structures, the band edges, any change in a larger supercell and any hydrogen-like estimate are taken from the first calculation, so those aren't checked.", "levels_above_valence_band": {"(+2/+1)": {"VASP_eV": 1.25, "dft_eV": 1.27, "difference_as_percent_of_the_gap": 0.7}, "(+1/0)": {"VASP_eV": 1.57, "dft_eV": 1.59, "difference_as_percent_of_the_gap": 0.7}}, "formation_energy_from_the_elements_in_mid_gap": {"VASP_eV": 3.44, "dft_eV": 3.43, "difference_as_percent": -0.5}, "search_by_charge": {"+2": "It found no state more than 0.05 eV lower.", "+1": "It found no state more than 0.05 eV lower.", "0": "It found no state more than 0.05 eV lower."}}, "g0w0": {"method": "Our DFT code ran G₀W₀ from r²SCAN, without spin–orbit coupling, on the host's own cell, with a k-mesh of 4×4×3, and on the defect's closed shells, with the supercell's 48 sites and one k-point. A closed shell's quasiparticle gives the level with the atoms held, and our own code corrects that for the cell's size, taking its charge as a point. VASP's energy of the relaxation that follows is added where an electron leaves, and subtracted where one arrives. A level that takes several electrons at once is the mean of its steps. These levels weren't converged in the cell's size or checked against measurements, and a d or f level can depend strongly on the functional from which G₀W₀ starts.", "host's_gap_eV": 3.52, "levels": {"(+2/+1)": {"r²SCAN+rVV10's_level_as_percent_of_HSE06's_gap": 43, "G₀W₀'s_level_above_its_valence_band_eV": 1.64, "as_percent_of_its_gap": 47, "steps": [{"from_charge": 2, "to_charge": 1, "G₀W₀'s_level_with_the_atoms_held_eV": 2.17, "r²SCAN+rVV10's_relaxation_energy_eV": 0.57, "change_in_a_larger_supercell_eV": 0.04}]}, "(+1/0)": {"r²SCAN+rVV10's_level_as_percent_of_HSE06's_gap": 53, "G₀W₀'s_level_above_its_valence_band_eV": 1.89, "as_percent_of_its_gap": 54, "steps": [{"from_charge": 0, "to_charge": 1, "G₀W₀'s_level_with_the_atoms_held_eV": 1.47, "r²SCAN+rVV10's_relaxation_energy_eV": 0.4, "change_in_a_larger_supercell_eV": 0.02}]}}}}, "HSE06": {"method": {"name": "HSE06 supercell at one k-point, with the atoms relaxed from where r²SCAN+rVV10 left them after a search in PBEsol, and corrected for its size, with r²SCAN+rVV10's changes of energy in a larger supercell of 96 atoms", "program": "Our DFT code, after the semilocal runs in VASP 6.6.1, with our own scripts for the search, the relaxations and the size correction", "known_error": "As it's run here, against 18 measured levels of s and p elements on a site (13 in Si or Ge), this method was 0.08 eV off on average, or 9% of the gap (36% at worst), and mostly too high, where guessing mid-gap is 32% off. That passed our mark. The tests of the method as it's run here weren't blind: the calculation, and our rules for which values count, were refined after results on those cases had been seen, though nothing was fitted to them."}, "values": {"host_band_gap_eV": 2.94, "stable_charges": [2, 1, 0], "further_charges_may_be_stable": true, "transition_levels": [{"charges": "+2/+1", "above_valence_band_eV": 1.41, "below_conduction_band_eV": 1.53}, {"charges": "+1/0", "above_valence_band_eV": 1.61, "below_conduction_band_eV": 1.33}], "capture_of_a_carrier": {"charge_before": 2, "captures": "electron", "zero_phonon_line_eV": 1.53, "relaxation_energy_eV": 0.68, "mean_phonon_energy_meV": 25, "huang_rhys_factor": 26.9, "classical_barrier_to_nonradiative_capture_eV": 0.27, "emission_peak_if_radiative_eV": 0.86, "emission_width_at_300_K_eV": 0.46}}}, "DD-RSH-CAM": {"method": {"name": "DD-RSH-CAM supercell at one k-point, with the atoms relaxed from where r²SCAN+rVV10 left them after a search in PBEsol, and corrected for its size, with r²SCAN+rVV10's changes of energy in a larger supercell of 96 atoms", "program": "Our DFT code, after the semilocal runs in VASP 6.6.1, with our own scripts for the search, the relaxations and the size correction", "known_error": "As it's run here, against 16 measured levels of s and p elements on a site (13 in Si or Ge), this method was 0.10 eV off on average, or 10% of the gap (42% at worst), and mostly too high, where guessing mid-gap is 31% off. That passed our mark. It gave no value for 2 more. The tests of the method as it's run here weren't blind: the calculation, and our rules for which values count, were refined after results on those cases had been seen, though nothing was fitted to them."}, "values": {"host_band_gap_eV": 3.75, "stable_charges": [2, 1, 0], "further_charges_may_be_stable": true, "transition_levels": [{"charges": "+2/+1", "above_valence_band_eV": 1.93, "below_conduction_band_eV": 1.82}, {"charges": "+1/0", "above_valence_band_eV": 2.11, "below_conduction_band_eV": 1.64}]}}}, "formation_energy_from_the_elements_in_mid_gap": {"about": "The guest comes from its element at 0 K, and any atom that it replaces returns to its own, so no compound limits their chemical potentials. The Fermi level is in the middle of HSE06's gap, and each method has its own lowest charge there. The elements have r²SCAN's structures and magnetic orders in each method, but for weak moments and moves worth under 0.05 eV, and any change that r²SCAN found in a larger supercell is added in each. Unless it's noted otherwise, the r²SCAN and rev-vdW-DF2 values are VASP's, shifted by our DFT code's difference from it on single points in r²SCAN. The HSE06 value comes from the same code and supercells as its levels, with no dispersion forces. The rev-vdW-DF2 value comes from single points in VASP on r²SCAN's structures and spins, at each charge within 0.5 eV of the lowest in r²SCAN. HSE06's and rev-vdW-DF2's formation energies haven't been checked against measurements.", "r²SCAN+rVV10": {"program": "VASP, shifted towards our DFT code", "charge": 1, "energy_eV": 3.43}, "HSE06": {"program": "our DFT code", "charge": 1, "energy_eV": 3.33, "by_charge_with_fermi_level_at_valence_band_top_eV": {"+2": 0.45, "+1": 1.86, "0": 3.47}}, "rev-vdW-DF2": {"program": "VASP, shifted towards our DFT code", "charge": 1, "energy_eV": 2.94}, "agreement": {"on_the_sign": "they agree", "spread_eV": 0.49, "spread_as_percent_of_the_mean_size": 15}}, "explaining_quantities": {"about": "These are for the first supercell, and the charges that came out stable, except those whose energy is only an estimate. Each functional relaxes from the last one's structure, and stops once it's predicted to gain under 8 meV more (16 in r²SCAN, after its first step), so distances may be a few hundredths of an Å off its own minimum, or still the last one's. One k-point can split bonds that should be equal, by as much as 6% for a soft centre in a narrow gap, and so a splitting of that size doesn't show a real distortion. A guest's move off its site may be false too. Orbitals are Kohn–Sham ones at the supercell's one k-point, which misses the band edges, and count from that functional's own valence-band top with no correction for the cell's charge, so they aren't transition levels. The nearest atoms needn't all be bonded.", "host_band_edges_on_r²SCAN+rVV10's_structure_with_the_mean_potentials_aligned": {"r²SCAN+rVV10": {"valence_band_top_eV": 0.0, "conduction_band_bottom_eV": 2.42}, "HSE06": {"valence_band_top_eV": -0.35, "conduction_band_bottom_eV": 2.6}}, "host_static_permittivity_in_r²SCAN_principal_values": [7.8, 8.1, 8.1], "r²SCAN+rVV10": {"moments_and_shares": "within VASP's atomic spheres", "nearest_atoms_of_the_replaced_atom_Å": {"Se": [2.55, 2.55, 2.55, 2.55]}, "by_charge": {"+2": {"no_atom_moved_in_this_functional": true, "nearest_atoms_Å": {"Se": [2.41, 2.41, 2.41, 2.42]}, "guest_off_its_site_Å": 0.01, "largest_move_of_a_host_atom_Å": 0.14, "the_cell's_moment_μB": 0, "highest_filled_orbital": {"eV": -0.32, "percent_on_the_guest": 0}, "lowest_empty_orbital": {"eV": 1.72, "percent_on_the_guest": 30}}, "+1": {"no_atom_moved_in_this_functional": true, "nearest_atoms_Å": {"Se": [2.54, 2.55, 2.55, 2.56]}, "guest_off_its_site_Å": 0.0, "largest_move_of_a_host_atom_Å": 0.06, "the_cell's_moment_μB": 1, "moment_on_the_guest_μB": 0.17, "highest_filled_orbital": {"eV": 1.14, "percent_on_the_guest": 26}, "lowest_empty_orbital": {"eV": 1.62, "percent_on_the_guest": 27}}, "0": {"no_atom_moved_in_this_functional": true, "nearest_atoms_Å": {"Se": [2.67, 2.67, 2.67, 2.67]}, "guest_off_its_site_Å": 0.03, "largest_move_of_a_host_atom_Å": 0.15, "the_cell's_moment_μB": 0, "highest_filled_orbital": {"eV": 1.27, "percent_on_the_guest": 24}, "lowest_empty_orbital": {"eV": 3.41, "percent_on_the_guest": 1}}}}, "HSE06": {"moments_and_shares": "Hirshfeld's and Voronoi's, in our DFT code", "nearest_atoms_of_the_replaced_atom_Å": {"Se": [2.54, 2.54, 2.54, 2.54]}, "by_charge": {"+2": {"nearest_atoms_Å": {"Se": [2.38, 2.38, 2.38, 2.39]}, "guest_off_its_site_Å": 0.01, "largest_move_of_a_host_atom_Å": 0.17, "the_cell's_moment_μB": 0, "highest_filled_orbital": {"eV": -0.33, "percent_on_the_guest": 0}, "lowest_empty_orbital": {"eV": 2.54, "percent_on_the_guest": 21}}, "+1": {"no_atom_moved_in_this_functional": true, "nearest_atoms_Å": {"Se": [2.54, 2.54, 2.55, 2.55]}, "guest_off_its_site_Å": 0.0, "largest_move_of_a_host_atom_Å": 0.06, "the_cell's_moment_μB": 1, "moment_on_the_guest_μB": 0.17, "highest_filled_orbital": {"eV": 1.34, "percent_on_the_guest": 19}, "lowest_empty_orbital": {"eV": 2.2, "percent_on_the_guest": 20}}, "0": {"no_atom_moved_in_this_functional": true, "nearest_atoms_Å": {"Se": [2.66, 2.67, 2.67, 2.67]}, "guest_off_its_site_Å": 0.03, "largest_move_of_a_host_atom_Å": 0.15, "the_cell's_moment_μB": 0, "highest_filled_orbital": {"eV": 1.4, "percent_on_the_guest": 18}, "lowest_empty_orbital": {"eV": 4.0, "percent_on_the_guest": 1}}}}, "DD-RSH-CAM": {"moments_and_shares": "Hirshfeld's and Voronoi's, in our DFT code", "nearest_atoms_of_the_replaced_atom_Å": {"Se": [2.54, 2.54, 2.54, 2.54]}, "by_charge": {"+2": {"nearest_atoms_Å": {"Se": [2.37, 2.37, 2.37, 2.37]}, "guest_off_its_site_Å": 0.01, "largest_move_of_a_host_atom_Å": 0.17, "the_cell's_moment_μB": 0, "highest_filled_orbital": {"eV": -0.34, "percent_on_the_guest": 0}, "lowest_empty_orbital": {"eV": 3.38, "percent_on_the_guest": 21}}, "+1": {"no_atom_moved_in_this_functional": true, "nearest_atoms_Å": {"Se": [2.53, 2.54, 2.54, 2.55]}, "guest_off_its_site_Å": 0.0, "largest_move_of_a_host_atom_Å": 0.06, "the_cell's_moment_μB": 1, "moment_on_the_guest_μB": 0.18, "highest_filled_orbital": {"eV": 1.55, "percent_on_the_guest": 20}, "lowest_empty_orbital": {"eV": 2.98, "percent_on_the_guest": 21}}, "0": {"nearest_atoms_Å": {"Se": [2.68, 2.68, 2.69, 2.69]}, "guest_off_its_site_Å": 0.03, "largest_move_of_a_host_atom_Å": 0.17, "the_cell's_moment_μB": 0, "highest_filled_orbital": {"eV": 1.54, "percent_on_the_guest": 18}, "lowest_empty_orbital": {"eV": 4.81, "percent_on_the_guest": 5}}}}}, "structure": {"host": {"relaxed_in": "r²SCAN+rVV10", "relaxed_by": "our DFT code", "cell": {"a": 4.081, "c": 5.816}, "sites": [["Mg", "1a", 0, 0, 0], ["Zn", "1c", 0.5, 0.5, 0.5], ["Se", "2g", 0, 0.5, 0.2628]], "starting_structure": "an ordered model of a disordered alloy, made by putting other elements into a structure from the Materials Project or the Crystallography Open Database and relaxing it with the learned potential PET-OMat"}, "defect_in_r²SCAN+rVV10": {"supercell_vectors_Å": [[-4.081, -8.161, -5.816], [4.081, -8.161, 5.816], [-8.161, 4.081, 5.816]], "the_16_nearest_atoms_from_the_guest_by_charge_Å": {"+2": [["Se", 1.94, 0.0, -1.43], ["Se", 0.0, -1.94, 1.44], ["Se", -0.01, 1.93, 1.45], ["Se", -1.94, 0.01, -1.44], ["Zn", 1.98, -2.12, -2.89], ["Mg", -4.1, 0.03, 0.09], ["Zn", 2.14, 1.97, 2.91], ["Zn", 2.14, -1.97, 2.91], ["Mg", 4.12, -0.02, 0.05], ["Zn", -2.13, -2.0, 2.9], ["Zn", 2.01, 2.15, -2.9], ["Zn", -1.98, 2.14, -2.92], ["Zn", -1.99, -2.12, -2.93], ["Zn", -2.13, 1.99, 2.93], ["Mg", 0.0, 4.13, -0.04], ["Mg", -0.01, -4.13, -0.06]], "+1": [["Se", 2.03, -0.01, -1.53], ["Se", 0.0, -2.04, 1.52], ["Se", -2.04, 0.0, -1.53], ["Se", -0.01, 2.05, 1.53], ["Mg", 4.1, -0.01, 0.03], ["Mg", -4.1, 0.0, 0.04], ["Mg", -0.01, -4.11, -0.03], ["Mg", 0.0, 4.12, -0.02], ["Zn", 2.01, -2.1, -2.92], ["Zn", 2.08, 2.02, 2.93], ["Zn", 2.03, 2.09, -2.92], ["Zn", 2.09, -2.02, 2.92], ["Zn", -2.02, 2.09, -2.93], ["Zn", -2.1, -2.03, 2.92], ["Zn", -2.03, -2.09, -2.93], ["Zn", -2.09, 2.03, 2.93]], "0": [["Se", -2.13, 0.0, -1.6], ["Se", -0.03, 2.14, 1.59], ["Se", 2.12, 0.02, -1.63], ["Se", -0.05, -2.13, 1.61], ["Mg", 4.06, 0.02, 0.01], ["Mg", -0.02, -4.08, -0.01], ["Mg", -0.02, 4.1, -0.02], ["Zn", 2.02, -2.05, 2.93], ["Mg", -4.11, -0.01, -0.01], ["Zn", 2.02, 2.07, 2.93], ["Zn", 2.04, -2.05, -2.95], ["Zn", -2.08, -2.05, -2.94], ["Zn", -2.08, 2.06, 2.94], ["Zn", 2.04, 2.08, -2.97], ["Zn", -2.08, 2.06, -2.95], ["Zn", -2.1, -2.05, 2.96]]}}}, "notes": {"on all the methods": ["Charges from +2 to 0 were calculated, in a supercell of 48 atoms whose images lie 10.8 Å apart. There, at one mean-value k-point, away from Γ, VASP relaxed 28 defect structures with PBEsol, and then, with r²SCAN+rVV10, the best at each charge that the defect held. A relaxation stops, often at its first step in the second functional, once it is predicted to gain under 4 meV more in the first or 8 meV in the second (16 after its first step), and that gain is counted. One that runs out of steps may have up to 50 meV left. The size correction (after Kumagai and Oba) uses a static permittivity of 7.8 to 8.1 by axis. Of the structures in PBEsol, 20 began from random distortions, at charges of +2, +1 and 0. Where PBEsol left other forms near the best there, the lowest few were relaxed in r²SCAN+rVV10 too. That stage found no clearly lower state that is counted.", "No run was made at a negative charge, since the search stops where PBEsol shows no level of the defect's own for more electrons, so such a state isn't ruled out.", "Only the nearest neighbours are listed, so longer bonds may be left out.", "Every value leaves out spin–orbit coupling, which in r²SCAN+rVV10 narrows the host's gap by 0.12 eV (5%).", "The host was relaxed with its symmetry kept. On a coarser k-mesh that both codes took, VASP's gap with the supercell's PAW files differs from our DFT code's in HSE06 by −0.015 eV (−0.5%), and in DD-RSH-CAM by −0.023 eV (−0.6%).", "DD-RSH-CAM's share of exact exchange comes from the electronic permittivity in r²SCAN, and wasn't made self-consistent.", "The search can still miss a lower structure. In 91 settled defects of a random sample, twelve further random starting structures at each charge that they held lowered the least energy at some Fermi level by over 0.1 eV in 11, in r²SCAN's first supercell. The median of those falls was 0.4 eV (17% of the gap), and the largest 1.9 eV. Counting unstable charges too, 27 of 424 states fell by over 0.1 eV. This record's values include no such further random structures.", "To scale any error here, 0.1 eV is 3.4% of this crystal's gap in HSE06. The tests and other runs of ours that the methods' notes cite mostly used earlier builds of the programs."], "on r²SCAN+rVV10": ["Aligned by the mean electrostatic potential, HSE06's valence-band top lies 0.35 eV below r²SCAN+rVV10's, and its conduction-band bottom 0.18 eV above r²SCAN+rVV10's, whose gap is 2.42 eV with the supercell's settings. Unless it is said below, a deep level stays put while those edges move, so its depth changes by that edge's shift.", "With r²SCAN+rVV10, VASP also relaxed the states that are stable or nearly so in a larger supercell, of 96 atoms whose images lie 14.2 Å apart, and corrected them likewise. That changed their energies by −0.06 eV at +2, −0.02 eV at +1 and +0.01 eV at 0. The results include those changes, while the structures and the relaxation that follows a capture are the first cell's. Any other charge takes the change of the nearest one that was repeated. Counting from the valence-band top, the first cell alone gave (+2/+1) at 1.21 eV; (+1/0) at 1.55 eV.", "At a charge of +2, it has 4 Se at 2.41 Å, where Mg had 4 Se at 2.55 Å. At a charge of +1, with one unpaired electron and 90% of the atoms' spin on one Ge and four Se, it has 4 Se at 2.55 Å, where Mg had 4 Se at 2.55 Å. At a charge of 0, it has 4 Se at 2.67 Å, where Mg had 4 Se at 2.55 Å.", "These energies put the crystal 29 meV per atom above its competing phases of other formulas, which is within the functional's error, so it is taken as level with them, which narrows the chemical potentials' range or fixes them.", "Of that relaxation, 0.11 eV is the correction for the cell's size, mostly for the ions' polarisation beyond it. The motion and its forces are only those within the cell. By the forces that set off that motion, the phonons' mean energy is 22 meV, and so the Huang–Rhys factor is 18. That makes the band 0.22 eV wide at half its height in the cold, and 0.35 eV at 300 K. The two states' parabolas cross 0.87 eV up, which is the classical barrier to capture without light. Any error in HSE06's gap passes into these energies. Stiff modes rule the phonons' mean energy, so the Huang–Rhys factor is a lower bound. In our tests of an earlier version of this method in GaN, emission peaks were 0.15 to 0.9 eV too low, or 4 to 26% of its gap.", "With the Fermi level less than 0.86 eV above the valence-band top its energy is below zero, so it would form until it had pushed the Fermi level back.", "HSE06 often makes so wide a gap too narrow, by a few tenths of an eV or, in the widest, by over 2 eV, so levels may lie further from one edge or both than is given, and one just inside the true gap may be missed. The edges' error also passes into the formation energies of charged states, and of those with a shallow or localised carrier.", "The chemical potentials rest on energies at 0 K in r²SCAN+rVV10, by our DFT code, of the elements, the host and any competing phases, each relaxed within its symmetry and searched for lower magnetic states in small cells. Those phases were picked from lists of known and predicted crystals by earlier calculations and learned potentials' estimates, so one may have been missed. Unmeasured cells that seem to be only the host with a little of the guest weren't counted."], "on HSE06": ["Our DFT code then relaxed the perfect cell and three of the defect's structures in HSE06, on the same lattice but without dispersion forces. The perfect cell's atoms moved by up to 0.01 Å, which gained 0.00 eV, and the defect's structures were given the same moves beforehand. The valence-band top and the gap of 2.94 eV are HSE06's by our DFT code for the crystal's own cell, whose atoms were relaxed likewise, but on a k-mesh and with its symmetry kept. That hardly changed the gap.", "At each structure's end our DFT code searched for a lower electronic state, with the net spin free. The atoms were held in that search, so it can miss a state that is lower only once they have moved. For the states that count it found none more than 0.03 eV lower.", "With r²SCAN+rVV10, VASP also relaxed the states that are stable or nearly so in a larger supercell, of 96 atoms whose images lie 14.2 Å apart, and corrected them likewise. That changed their energies by −0.06 eV at +2, −0.02 eV at +1 and +0.01 eV at 0. HSE06 wasn't run in that cell, and its energies at those charges are given the same changes. Any other charge takes the change of the nearest one that was repeated.", "As the Fermi level rises through the gap, the defect's charge goes from +2 to +1, then 0. (+2/+1) lies 1.41 eV above the valence-band top and 1.53 eV below the conduction-band bottom. (+1/0) lies 1.61 eV above the valence-band top and 1.33 eV below the conduction-band bottom. No negative state was found to be stable in the gap.", "At a charge of +2, it has 4 Se at 2.38 Å, where Mg had 4 Se at 2.55 Å. At a charge of +1, with one unpaired electron and 80% of the atoms' spin on one Ge and four Se, it has 4 Se at 2.55 Å, where Mg had 4 Se at 2.55 Å. At a charge of 0, it has 4 Se at 2.67 Å, where Mg had 4 Se at 2.55 Å.", "The defect's own relaxation in HSE06 gained 0.01 eV at +2, 0.00 eV at +1 and 0.00 eV at 0.", "At a charge of +2 the defect can capture an electron from the conduction-band bottom, which frees 1.53 eV. The atoms then move, by 3.5 amu^½ Å in mass-weighted distance, and give 0.68 eV to phonons, so the emission peaks at 0.86 eV. Of that relaxation, 0.11 eV is the correction for the cell's size, mostly for the ions' polarisation beyond it. The motion and its forces are only those within the cell. By the forces that set off that motion, the phonons' mean energy is 25 meV, and so the Huang–Rhys factor is 27. That makes the band 0.31 eV wide at half its height in the cold, and 0.46 eV at 300 K. The two states' parabolas cross 0.27 eV up, which is the classical barrier to capture without light. Any error in HSE06's gap passes into these energies. Stiff modes rule the phonons' mean energy, so the Huang–Rhys factor is a lower bound. This hybrid's light, as it's calculated here, wasn't checked against measurement.", "The charge +1 is stable by only 0.10 eV, which is within this method's error, so it may not be stable at all. HSE06 often makes so wide a gap too narrow, by a few tenths of an eV or, in the widest, by over 2 eV, so levels may lie further from one edge or both than is given, and one just inside the true gap may be missed."], "on DD-RSH-CAM": ["Our DFT code then relaxed the perfect cell and three of the defect's structures in DD-RSH-CAM, on the same lattice but without dispersion forces. The perfect cell's atoms moved by up to 0.02 Å, which gained 0.04 eV, and the defect's structures were given the same moves beforehand. The valence-band top and the gap of 3.75 eV are DD-RSH-CAM's by our DFT code for the crystal's own cell, whose atoms were relaxed likewise, but on a k-mesh and with its symmetry kept. That widened the gap by 0.01 eV. DD-RSH-CAM's share of exact exchange falls from 100% at short range to 19% at long range, which is the inverse of the crystal's electronic permittivity, and is half way between at 0.4 Å.", "At each structure's end our DFT code searched for a lower electronic state, with the net spin free. The atoms were held in that search, so it can miss a state that is lower only once they have moved. For the states that count it found none more than 0.03 eV lower.", "With r²SCAN+rVV10, VASP also relaxed the states that are stable or nearly so in a larger supercell, of 96 atoms whose images lie 14.2 Å apart, and corrected them likewise. That changed their energies by −0.06 eV at +2, −0.02 eV at +1 and +0.01 eV at 0. DD-RSH-CAM wasn't run in that cell, and its energies at those charges are given the same changes. Any other charge takes the change of the nearest one that was repeated.", "No negative state was found to be stable in the gap.", "That puts (+2/+1) 1.69 eV and (+1/0) 1.37 eV below HSE06's conduction-band bottom.", "At a charge of +2, it has 4 Se at 2.37 Å, where Mg had 4 Se at 2.54 Å. At a charge of +1, with one unpaired electron and 81% of the atoms' spin on one Ge and four Se, it has 4 Se at 2.54 Å, where Mg had 4 Se at 2.54 Å. At a charge of 0, it has 4 Se at 2.68 Å, where Mg had 4 Se at 2.54 Å.", "The defect's own relaxation in DD-RSH-CAM gained 0.02 eV at +2, 0.00 eV at +1 and 0.00 eV at 0.", "Of that relaxation, 0.14 eV is the correction for the cell's size, mostly for the ions' polarisation beyond it. The motion and its forces are only those within the cell. By the forces that set off that motion, the phonons' mean energy is 23 meV, and so the Huang–Rhys factor is 33. That makes the band 0.31 eV wide at half its height in the cold, and 0.48 eV at 300 K. The two states' parabolas cross 0.47 eV up, which is the classical barrier to capture without light. Any error in DD-RSH-CAM's gap passes into these energies. Stiff modes rule the phonons' mean energy, so the Huang–Rhys factor is a lower bound. This hybrid's light, as it's calculated here, wasn't checked against measurement.", "The charge +1 is stable by only 0.09 eV, which is within this method's error, so it may not be stable at all."]}, "run_times": ["HSE06 single point, with a search for lower states, in our DFT code, 2 runs (48 atoms): 129 to 142 s each on 8 vCPUs (AMD EPYC).", "HSE06 relaxation, with a search for lower states, in our DFT code, 4 runs (48 atoms): 86 to 571 s each on 8 vCPUs (AMD EPYC, Intel Xeon).", "HSE06 band edges of the host in our DFT code (4 atoms): 5 s on 16 vCPUs (AMD EPYC).", "HSE06 relaxation of the host's own cell in our DFT code (4 atoms): 27 s on 8 vCPUs (Intel Xeon).", "HSE06 band edges of the host in our DFT code (4 atoms): 19 s on 8 vCPUs (Intel Xeon).", "DD-RSH-CAM single point, with a search for lower states, in our DFT code, 2 runs (48 atoms): 75 to 221 s each on 8 vCPUs (AMD EPYC).", "DD-RSH-CAM relaxation, with a search for lower states, in our DFT code, 4 runs (48 atoms): 173 to 446 s each on 8 vCPUs (AMD EPYC, Intel Xeon).", "DD-RSH-CAM band edges of the host in our DFT code (4 atoms): 6 s on 16 vCPUs (AMD EPYC).", "DD-RSH-CAM relaxation of the host's own cell in our DFT code (4 atoms): 16 s on 8 vCPUs (Intel Xeon).", "DD-RSH-CAM band edges of the host in our DFT code (4 atoms): 14 s on 8 vCPUs (Intel Xeon).", "HSE06 single point of a reference in our DFT code, 2 runs (2 atoms): 16 to 17 s each on 8 vCPUs (AMD EPYC).", "r²SCAN+rVV10 single point, with a search for lower states, in our DFT code, 4 runs (48 atoms): 41 to 104 s each on 8 vCPUs (AMD EPYC, Intel Xeon).", "r²SCAN+rVV10 single point of a reference in our DFT code, 2 runs (2 atoms): 3 to 5 s each on 8 vCPUs (AMD EPYC, Intel Xeon).", "G₀W₀ of the host in our DFT code (4 atoms): 22 s on 16 vCPUs (Intel Xeon).", "G₀W₀ of a doped supercell in our DFT code, 2 runs (48 atoms): 137 to 216 s each on 16 vCPUs (AMD EPYC, Intel Xeon)."]}